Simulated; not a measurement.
{"formula": "Zn4CrSe5", "space_group": "Cm", "property": "relaxed structure and formation energy", "method": {"name": "r²SCAN", "program": "dft", "known_error": "On magnetic metals in our tests, it missed measured formation enthalpies by 0.08 eV per atom and volumes by 2% on average. Its competing phases and elements may have used any of our builds. Put on one zero, their energies agreed within 0.13 meV per atom in nine of ten, but about one magnetic run in fifty ended in another state."}, "notes": ["A learned potential took the relaxation's first steps, and DFT finished it. No distortion of lower symmetry was looked for, except any that an order of spins or orbitals brings, so the crystal may be unstable against one.", "The hull is built from a list of measured and predicted phases of these elements, in the same method. Most of those were relaxed by a learned potential and then loosely by DFT, which in a few left the potential's cell as it was.", "In our tests the cohesive energies of 22 transition metals missed by 0.4 eV per atom on average, and a compound carries its elements' errors in proportion.", "The states at the Fermi level are averaged over about 0.1 eV.", "A label such as Zn1 counts that element's sites, in the structure's order.", "The formation energy is relative to hcp Zn, antiferromagnetic bcc Cr and trigonal Se.", "Our list of phases has no other structure of this formula, so none was compared.", "Without a U, r²SCAN can turn an insulating sulfide or selenide with moments into a metal, as r²SCAN did GaV₄S₈ in our tests, though most such metals had no gap in HSE06 either.", "r²SCAN can give a metal moments that are too large, or that the real one lacks, and can choose the wrong order.", "r²SCAN puts the magnetic metals Cr, Fe and Co too low in energy beside many of their compounds, so this crystal's energy above the hull may be too high."], "caution": "Some of these results are doubtful; see the notes after them.", "structure": {"cell": {"a": 13.38, "b": 3.983, "c": 9.829, "beta": 118.34}, "sites": [["Zn", "2a", 0, 0, 0], ["Zn", "2a", 0.2023, 0, 0.795], ["Zn", "2a", 0.4067, 0, 0.6039], ["Zn", "2a", 0.6112, 0, 0.4024], ["Cr", "2a", 0.8033, 0, 0.1929], ["Se", "2a", 0.0104, 0, 0.2553], ["Se", "2a", 0.1969, 0, 0.0423], ["Se", "2a", 0.4018, 0, 0.8508], ["Se", "2a", 0.604, 0, 0.6482], ["Se", "2a", 0.8094, 0, 0.4543]], "relaxed_in": "r²SCAN", "before_relaxation": {"source": "a guess, made by putting other elements into another crystal's structure, and relaxing or resizing it with learned potentials", "space_group": "Cm", "cell": {"a": 13.373, "b": 4.008, "c": 9.891, "beta": 119.35}, "sites": [["Zn", "2a", 0, 0, 0], ["Zn", "2a", 0.1995, 0, 0.7909], ["Zn", "2a", 0.404, 0, 0.6048], ["Zn", "2a", 0.608, 0, 0.3994], ["Cr", "2a", 0.7998, 0, 0.1927], ["Se", "2a", 0.0077, 0, 0.2518], ["Se", "2a", 0.1965, 0, 0.0379], ["Se", "2a", 0.4012, 0, 0.8514], ["Se", "2a", 0.6008, 0, 0.644], ["Se", "2a", 0.807, 0, 0.4547]]}}, "values": {"formation_energy_eV_per_atom": -0.752, "energy_above_hull_meV_per_atom": 74, "cohesive_energy_eV_per_atom": 2.95, "band_gap_eV": 0.0, "states_at_fermi_level_per_eV_per_atom": 0.27, "unenhanced_sommerfeld_coefficient_mJ_per_K2_per_mol_of_atoms": 0.64, "density_g_per_cm3": 5.1, "volume_Å3_per_atom": 23.05, "magnetic_order": "ferromagnetic", "kind_of_order_is_decided_in_this_method": false, "net_moment_μB_per_formula_unit": 4.0, "dimensions_of_bonding": 3, "is_polar": true, "nearest_neighbours_Å": {"Zn–Se": 2.44, "Cr–Se": 2.49}, "neighbours": {"Zn1, Zn2, Zn3 and Zn4": "4 Se at 2.44 to 2.47 Å [ZnSe₄ tetrahedron]", "Cr": "4 Se (2 at 2.49, 1 at 2.53 and 1 at 2.54 Å) [CrSe₄ tetrahedron, angles 104 to 113°]", "Se1 and Se5": "3 Zn at 2.45 Å and 1 Cr at 2.53 to 2.54 Å", "Se2": "2 Zn at 2.46 and 2.47 Å and 2 Cr at 2.49 Å", "Se3 and Se4": "4 Zn at 2.44 to 2.46 Å"}, "shortest_distances_of_other_pairs_Å": {"Zn–Cr": 3.91, "Zn–Zn": 3.98, "Cr–Cr": 3.98}, "lowest_mixture_of_other_formulas": [{"formula": "ZnSe", "space_group": "F-43m", "share_of_atoms": 0.733, "formation_energy_eV_per_atom": -0.851, "structure_is_from": "the Materials Project"}, {"formula": "ZnCr2Se4", "space_group": "Fd-3m", "share_of_atoms": 0.233, "formation_energy_eV_per_atom": -0.869, "structure_is_from": "the Materials Project"}, {"formula": "Cr", "share_of_atoms": 0.033}], "energy_above_that_mixture_meV_per_atom": 74}, "notes_on_the_results": {"notes": ["Through their 4 Se, Zn1 and Zn4 each share corners with 9 Zn (Zn–Se–Zn 108 to 111°) and 3 Cr. Through their 4 Se, Zn2 and Zn3 each share corners with 10 Zn (Zn–Se–Zn 108 to 111°) and 2 Cr. Through its 4 Se, Cr shares corners with 10 Zn and 2 Cr (Cr–Se–Cr 106°).", "The relaxed crystal is itself among the listed phases, one built by analogy with a form of Zn₄MnSe₅.", "The magnetic order is undecided, since the lowest states are too close to rank with confidence.", "It has no gap, as the valence and conduction bands overlap, by at least 0.68 eV."]}, "run_times": {"relaxation_and_ground_state": ["The learned potential PET-OMat, first guess at the structure, which DFT may not use (10 atoms): 13 s on 4 vCPUs (Intel Xeon).", "r²SCAN single point (10 atoms, 48 k-points, spin-polarised): 20 s on 4 vCPUs (AMD EPYC).", "r²SCAN single point, 15 runs (spin-polarised): from 15 s (10 atoms, 216 k-points, light settings) to 3.7 min (40 atoms, 160 k-points) on 16 vCPUs (AMD EPYC), summing to 13 min.", "r²SCAN relaxation, 2 runs (spin-polarised): 37 s (10 atoms, 200 k-points, 5 steps) and 3.1 min (20 atoms, 60 k-points, 12 steps) on 16 vCPUs (AMD EPYC).", "r²SCAN single point with band energies, 2 runs (10 atoms, 640 k-points, spin-polarised): 56 s (bands at 21 k-points) and 85 s (bands at 282 k-points) on 16 vCPUs (AMD EPYC).", "Together these used 5.2 vCPU-hours."]}}